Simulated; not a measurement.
{"formula": "Hf6AuSn", "space_group": "Pm-3", "property": "optical response and colour of a metal", "method": {"name": "r²SCAN", "program": "dft", "known_error": "In our tests on 21 metals, its reflectance near 633 nm missed the measured one by 4 percentage points in the median, but by 19 to 28 in copper, TiN and AuAl₂, and in an earlier test by 38 in VN."}, "notes": ["The spectrum is that of independent particles, without local fields or spin–orbit coupling. The free electrons' damping isn't calculated, but taken as 0.1 eV. The transitions between bands are smeared by 0.1 eV, and their lifetimes, which would smooth peaks and dips, are left out.", "A reflectance is a flat surface's at normal incidence, and the colour is that of its mirror reflection in daylight. They and ε are means over polarisations. The film is free-standing and has that mean ε, and the sunlight is AM1.5G. The sphere is far smaller than the wavelength, and a value for a range is a mean over photon energy.", "The lowest plasmon is taken as the first energy at which ε₁ rises through zero with an ε₂ under 2, or under 5 if that zero is sharp. The strongest peak of energy loss can lie far higher. Over 8 eV ε₁ often grazes zero, so the plasmon can be many eV wide, and another zero could have counted. Its energy hasn't been tested against measurement."], "values": {"unscreened_plasma_energy_of_free_electrons_eV": 2.39, "lowest_plasmon_eV": 16.07, "interband_onset_eV": null, "reflectance_percent": {"450 nm": 58, "550 nm": 65, "633 nm": 69, "650 nm": 70}, "permittivity_at_633_nm": {"ε1": -14, "ε2": 25}, "interband_ε2": {"0.5 eV": 88, "0.75 eV": 74, "1 eV": 50, "1.25 eV": 41, "1.5 eV": 43, "2 eV": 24, "3 eV": 10, "5 eV": 8.4}, "plasmonic_quality_−ε1/ε2_at_633_nm": 0.55, "colour_CIELAB": {"L*": 84, "a*": 0, "b*": 7, "C*": 7}, "sunlight_absorbed_by_an_opaque_piece_percent": 35, "daylight_through_a_10_nm_film_percent": 21, "absorption_of_a_small_sphere_in_water_um2_per_um3": {"400 to 700 nm": 17, "700 to 1350 nm": 3.2}, "mean_interband_ε2_from_800_to_2500_nm": 56}, "structure": {"cell": {"a": 5.499}, "sites": [["Hf", "6f", 0.2461, 0, 0.5], ["Au", "1a", 0, 0, 0], ["Sn", "1b", 0.5, 0.5, 0.5]], "relaxed_in": "r²SCAN", "starting_structure": "a calculated one from the Alexandria database"}, "ground_state": {"method": "r²SCAN", "program": "dft", "energy_above_hull_meV_per_atom": 33, "magnetic_order": "none"}, "notes_on_the_results": {"notes": ["The mean ε₁ first rises through zero at 0.16 eV, but with an ε₂ of 202 that is too damped to count as a plasmon. The lowest zero that is sharp, or has little loss, is the plasmon at 16.07 eV.", "Up to 8 eV, the mean ε₂ of the transitions between bands has a local peak of 8.9 at 4.8 eV. It is already over 1 at 0.3 eV, the lowest energy that is looked at, so no onset is given. A clear window, in which it stays under 1 just above the plasmon, is looked for only where the plasmon lies under 5 eV.", "Between 0.5 and 5 eV, a small sphere of it in water absorbs with its most prominent peak at 3.68 eV, where its cross-section for each volume is 48 μm² per μm³ and ε is −0.91 + 7.2i. The sphere's plasmon needs ε₁ near −3.5 and a small ε₂."]}, "run_times": {"this_property": ["r²SCAN single point with independent-particle optics (8 atoms, 432 k-points, 173 bands, k·p interpolation between the k-points): 91 s on 4 vCPUs (AMD EPYC)."]}}